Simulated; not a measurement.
{"material": "LiRh3", "structure_type": "space group Imm2", "space_group": "Imm2 (44)", "method": "Plane-wave PAW DFT, on a perfect, fully ordered crystal. r²SCAN, PBEsol and RPBE each relaxed it at 0 K within its space group, and searched its primitive cell for a lower electronic or magnetic state. Each keeps its own lattice. The main method is r²SCAN, whose lattice and moments any further method takes, with no such search. Spin–orbit coupling is left out unless it's named. Each film or square line is a flawless single crystal at 295 K, with the bulk's bands, and with walls that are assumed to scatter every electron diffusely. Grain boundaries, liners, surface states and confinement are left out, so the narrowest widths only show that model's limit. It's solved in the relaxation-time approximation, in which each state takes the transport time of the nearest patch of the Fermi surface in the bulk's full Boltzmann solution for scattering by phonons. A mean is over 192 evenly spread orientations, as for long grains in series.", "lab_check": "This model passed its lab check on elemental metals' films. With diffuse faces the main method differed from 16 measured rises in resistivity of thin single-crystal films, of 6 elemental metals and nearly all from one laboratory, by 39% on average (12 too low), where our limit for passing is 50%, and gave about half of the one magnet's. It differed from 12 less certain values by a factor of 1.5 on average. An earlier study of this model missed a stricter limit on more films. Lines are unchecked. No compound has a firm check.", "conventional_cell_by_method": {"r²SCAN": {"a_A": 2.6543, "b_A": 8.5778, "c_A": 4.6497}, "PBEsol": {"a_A": 2.6396, "b_A": 8.5382, "c_A": 4.6247}, "RPBE": {"a_A": 2.6949, "b_A": 8.7137, "c_A": 4.7216}}, "primitive_cell_in_r²SCAN": {"vectors_A": [[-1.3271, 4.2889, 2.3249], [1.3271, -4.2889, 2.3249], [1.3271, 4.2889, -2.3249]], "fractional_sites": [["Li", 0.9998, 0.9998, 0.0], ["Rh", 0.5105, 0.0105, 0.5], ["Rh", 0.561, 0.3165, 0.2445], ["Rh", 0.072, 0.3165, 0.7555]]}, "largest_difference_from_a_fuller_solution_on_the_Cartesian_axes_at_5_to_20_nm_percent": {"r²SCAN": 1.1, "PBEsol": 1.5, "RPBE": 1.5, "r²SCAN with spin–orbit coupling": 1.8}, "widths_nm": [2, 3, 4, 5, 7, 10, 15, 20, 30, 50], "mean_resistivity_uohm_cm": {"r²SCAN": {"bulk": 12.7, "film": [31.0, 25.3, 22.3, 20.4, 18.2, 16.5, 15.1, 14.5, 13.9, 13.4], "line": [50.7, 38.1, 31.7, 27.9, 23.4, 20.1, 17.5, 16.2, 15.0, 14.0]}, "PBEsol": {"bulk": 12.8, "film": [30.8, 25.2, 22.2, 20.3, 18.2, 16.5, 15.2, 14.5, 13.9, 13.4], "line": [50.0, 37.7, 31.5, 27.7, 23.3, 20.0, 17.5, 16.2, 15.0, 14.1]}, "RPBE": {"bulk": 14.8, "film": [33.7, 27.7, 24.6, 22.6, 20.3, 18.6, 17.2, 16.6, 15.9, 15.4], "line": [53.6, 40.7, 34.2, 30.2, 25.7, 22.2, 19.6, 18.3, 17.1, 16.1]}, "r²SCAN with spin–orbit coupling": {"bulk": 13.4, "film": [32.3, 26.4, 23.3, 21.3, 19.0, 17.3, 15.9, 15.2, 14.6, 14.1], "line": [52.6, 39.6, 33.0, 29.0, 24.4, 21.0, 18.3, 17.0, 15.7, 14.7]}}, "least_and_most_of_the_orientations_tried_in_r²SCAN_uohm_cm": {"film": {"5 nm": [9.58, 27.9], "10 nm": [8.52, 23.0], "20 nm": [7.96, 20.7]}, "line": {"5 nm": [11.9, 36.4], "10 nm": [9.75, 27.0], "20 nm": [8.6, 22.6]}}, "by_top_face_in_r²SCAN_uohm_cm": {"(001), with the current along [100]": {"film": {"5 nm": 10.0, "10 nm": 8.79, "20 nm": 8.11}, "line": {"5 nm": 11.9, "10 nm": 9.75, "20 nm": 8.6}}, "(001), with the current at right angles to [100]": {"film": {"5 nm": 26.6, "10 nm": 22.6, "20 nm": 20.5}, "line": {"5 nm": 34.7, "10 nm": 26.8, "20 nm": 22.6}}, "(100), with the current along [001]": {"film": {"5 nm": 20.3, "10 nm": 16.0, "20 nm": 13.9}, "line": {"5 nm": 24.4, "10 nm": 18.0, "20 nm": 14.9}}, "(100), with the current at right angles to [001]": {"film": {"5 nm": 27.1, "10 nm": 23.0, "20 nm": 20.7}, "line": {"5 nm": 34.8, "10 nm": 26.8, "20 nm": 22.6}}, "(010), with the current along [100]": {"film": {"5 nm": 9.58, "10 nm": 8.52, "20 nm": 7.96}, "line": {"5 nm": 11.9, "10 nm": 9.76, "20 nm": 8.6}}, "(010), with the current at right angles to [100]": {"film": {"5 nm": 16.0, "10 nm": 14.1, "20 nm": 13.1}, "line": {"5 nm": 24.4, "10 nm": 18.0, "20 nm": 14.9}}, "(110), with the current along [001]": {"film": {"5 nm": 20.1, "10 nm": 15.9, "20 nm": 13.9}, "line": {"5 nm": 24.8, "10 nm": 18.2, "20 nm": 15.0}}, "(110), with the current at right angles to [001]": {"film": {"5 nm": 27.9, "10 nm": 22.7, "20 nm": 20.0}, "line": {"5 nm": 35.5, "10 nm": 26.4, "20 nm": 21.8}}, "(101), with the current along [11-1]": {"film": {"5 nm": 24.5, "10 nm": 20.6, "20 nm": 18.5}, "line": {"5 nm": 35.6, "10 nm": 25.8, "20 nm": 20.9}}, "(101), with the current at right angles to [11-1]": {"film": {"5 nm": 20.3, "10 nm": 16.9, "20 nm": 14.9}, "line": {"5 nm": 29.8, "10 nm": 21.1, "20 nm": 16.9}}, "(011), with the current along [100]": {"film": {"5 nm": 9.98, "10 nm": 8.76, "20 nm": 8.09}, "line": {"5 nm": 12.0, "10 nm": 9.79, "20 nm": 8.62}}, "(011), with the current at right angles to [100]": {"film": {"5 nm": 27.6, "10 nm": 22.2, "20 nm": 19.5}, "line": {"5 nm": 36.3, "10 nm": 26.5, "20 nm": 21.6}}, "(111), with the current along [10-1]": {"film": {"5 nm": 17.6, "10 nm": 14.4, "20 nm": 12.7}, "line": {"5 nm": 21.1, "10 nm": 16.2, "20 nm": 13.6}}, "(111), with the current at right angles to [10-1]": {"film": {"5 nm": 27.8, "10 nm": 22.8, "20 nm": 20.2}, "line": {"5 nm": 35.6, "10 nm": 26.6, "20 nm": 22.1}}}, "mean_resistivity_of_a_10_nm_line": {"range_across_methods_as_percent_of_their_mean": 11.0, "over_copper's_in_the_same_functional": {"r²SCAN": 2.47, "PBEsol": 2.49, "RPBE": 2.56, "r²SCAN with spin–orbit coupling": 2.58}}, "mean_resistivity_of_a_5_nm_line": {"range_across_methods_as_percent_of_their_mean": 8.9, "over_copper's_in_the_same_functional": {"r²SCAN": 1.92, "PBEsol": 1.93, "RPBE": 1.96, "r²SCAN with spin–orbit coupling": 2.0}}, "run_times": ["relaxation of the crystal, with no result as it ran out of memory, 3 runs: 331 to 917 s each on 32 vCPUs (AMD EPYC, Intel Xeon).", "r²SCAN relaxation of the crystal, with a search for lower electronic states, in the DFT code (4 atoms): 99 s on one H100.", "PBEsol relaxation of the crystal, with a search for lower electronic states, in the DFT code (4 atoms): 58 s on one H100.", "RPBE relaxation of the crystal, with a search for lower electronic states, in the DFT code (4 atoms): 67 s on one H100.", "r²SCAN phonons and phonon-limited resistivity, in the DFT code (4 atoms): 449 s on one H100.", "PBEsol phonons and phonon-limited resistivity, in the DFT code (4 atoms): 216 s on one H100.", "RPBE phonons and phonon-limited resistivity, in the DFT code (4 atoms): 2,134 s on 32 vCPUs (Intel Xeon).", "phonons and phonon-limited resistivity in the DFT code, with no result as it passed its time limit: 43,204 s on 32 vCPUs (Intel Xeon).", "r²SCAN with spin–orbit coupling phonons and phonon-limited resistivity, in the DFT code (4 atoms): 2,262 s on one H100."]}